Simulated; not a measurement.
{"formula": "Ag3InCl2F6", "space_group": "C2/m", "property": "magnetic ground state among collinear orders", "method": {"name": "r²SCAN", "program": "dft", "known_error": "On oxides and halides that come out as metals without a U in our tests, it told rightly whether a magnet has a net moment or is an antiferromagnet in 25 of 44, and gave moments to 32 of 38 that have no magnetic order. Its competing phases and elements may have used any of our builds. Put on one zero, their energies agreed within 0.13 meV per atom in nine of ten, but about one magnetic run in fifty ended in another state."}, "notes": ["The moments are spins alone, and a site's is that within a sphere whose radius is about 0.4 of its atom's shortest bond.", "A label such as Ag2 counts that element's sites, in the structure's order.", "Without a U, r²SCAN can turn an insulating oxide or halide with moments into a metal.", "r²SCAN can give a metal moments that are too large, or that the real one lacks, and can choose the wrong order."], "caution": "Some of these results are doubtful; see the notes after them.", "values": {"magnetic_order": "antiferromagnetic", "kind_of_order_is_decided_in_this_method": true, "net_moment_μB_per_formula_unit": 0.0, "site_moments_μB": {"Ag2": [0.34, -0.34], "Cl": [0.19, -0.19], "F1": [0.05, -0.05], "F2": [0.03, -0.03]}, "list_of_orders": [{"order": "the ground state's order (spins opposed in none of the Ag2–Ag2 pairs at 3.34 Å, none at 4.91 Å and all at 6.16 Å)", "energy_meV_per_magnetic_atom": -14.8}, {"order": "spins opposed in none of the Ag2–Ag2 pairs at 3.34 Å, all at 4.91 Å and none at 6.16 Å", "energy_meV_per_magnetic_atom": -13.1}, {"order": "spins opposed in all of the Ag2–Ag2 pairs at 3.34 Å, none at 4.91 Å and none at 6.16 Å", "energy_meV_per_magnetic_atom": -5.2}, {"order": "parallel spins", "energy_meV_per_magnetic_atom": 0}]}, "structure": {"cell": {"a": 12.321, "b": 6.685, "c": 4.909, "beta": 94.22}, "sites": [["Ag", "2a", 0, 0, 0], ["Ag", "4f", 0.25, 0.25, 0.5], ["In", "2d", 0, 0.5, 0.5], ["Cl", "4i", 0.1781, 0, 0.7986], ["F", "4i", 0.3493, 0, 0.2832], ["F", "8j", 0.0712, 0.2715, 0.2776]], "relaxed_in": "r²SCAN", "starting_structure": "a calculated one from the Alexandria database"}, "ground_state": {"method": "r²SCAN", "program": "dft", "energy_above_hull_meV_per_atom": 52}, "notes_on_the_results": {"notes": ["By their coarse meshes of k-points, the list's energies can be several meV off.", "Spins are parallel out to 5.94 Å, and opposed in all of the Ag2–Ag2 pairs at 6.16 Å and in none at 6.69 Å. The spins form alternating (100) layers, 6.1 Å apart.", "This is the lowest state found from 11 collinear starts. The list's distances and energies, per magnetic atom, are from rougher runs with fewer k-points, on the structure relaxed from parallel spins. With the full k-points, and relaxed only where that promised a gain, this state lies 14.3 meV per magnetic atom below parallel spins. Relaxing this order promised next to no gain, so its structure is the one to which the parallel start relaxed. The list leaves out further states, from −0.8 up. The atoms that count as magnetic here are 2/3 of the Ag."]}}